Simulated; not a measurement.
{"material": "amorphous Ti₈₀Nb₁₄Pb₆ oxide", "nominal_atomic_percent": {"Nb": 4.65, "O": 66.78, "Pb": 1.99, "Ti": 26.58}, "how_its_cells_were_made": "The learned potential PET-MAD-S 1.6 cooled 6 melts of about 100 atoms (starting temperature 2800 to 3100 K) at 61 to 69 K/ps, with its pressure corrected to DFT's, to 45% of their starting temperature, and then to 300 K in a few ps. VASP, in r²SCAN+rVV10 without spin, then relaxed each glass's atoms and volume at 0 K. Springs kept the hot anions from pairing. So fast a quench leaves more disorder than a real glass has, and the composition may really crystallise or unmix.", "cell": "Number 1 of 6. One cell's values scatter about the glass's.", "atoms_in_the_cell": {"Nb": 4, "O": 66, "Pb": 2, "Ti": 27}, "structure": {"method": "A learned potential's quench, last relaxed in r²SCAN+rVV10 by our DFT code.", "cubic_cell_side_angstrom": 10.444, "positions_angstrom": {"Nb": [[5.97, 7.37, 7.29], [8.83, 6.9, 8.93], [0.92, 10.11, 3.18], [2.55, 8.77, 5.69]], "O": [[7.0, 8.59, 2.5], [8.52, 4.02, 2.72], [5.15, 9.03, 8.06], [5.55, 3.46, 2.64], [0.86, 5.76, 3.89], [4.41, 4.6, 0.37], [6.81, 7.88, 5.8], [1.16, 5.57, 1.26], [4.19, 7.59, 6.27], [5.3, 6.73, 3.33], [9.44, 7.28, 5.23], [7.05, 3.57, 0.44], [5.33, 0.86, 9.12], [2.78, 10.1, 4.06], [2.31, 2.21, 5.62], [3.76, 4.64, 5.22], [0.54, 3.43, 3.37], [3.21, 10.2, 10.05], [5.74, 3.57, 8.55], [1.38, 8.18, 2.29], [9.2, 4.47, 5.22], [3.19, 2.4, 3.39], [4.81, 6.09, 8.75], [7.64, 2.32, 4.11], [8.63, 1.47, 1.65], [1.27, 4.34, 6.0], [1.86, 5.81, 9.07], [2.06, 3.25, 0.21], [8.67, 8.1, 0.02], [5.78, 5.6, 6.19], [3.68, 10.38, 6.29], [9.61, 9.4, 2.32], [7.54, 8.39, 8.15], [6.33, 0.88, 1.87], [7.3, 3.1, 6.66], [5.0, 2.35, 5.94], [9.79, 2.24, 6.11], [3.48, 7.01, 1.29], [2.19, 9.22, 7.65], [7.84, 0.78, 9.54], [5.4, 0.6, 4.31], [0.29, 1.15, 10.05], [9.56, 5.56, 7.38], [10.43, 1.06, 3.8], [8.53, 2.98, 8.78], [9.35, 6.5, 2.26], [6.96, 0.61, 7.08], [3.91, 1.78, 0.91], [0.81, 9.16, 5.02], [0.91, 8.28, 10.33], [7.18, 5.95, 8.55], [7.87, 10.33, 4.41], [9.77, 5.79, 10.03], [2.57, 1.5, 8.44], [3.39, 3.95, 7.68], [0.48, 3.51, 8.37], [3.05, 4.79, 2.85], [3.16, 7.88, 9.52], [4.25, 9.32, 1.78], [1.74, 0.18, 1.54], [2.91, 7.34, 4.25], [6.25, 6.43, 0.69], [9.97, 3.57, 0.67], [10.13, 8.01, 8.1], [1.53, 7.09, 6.56], [6.07, 9.18, 0.11]], "Pb": [[7.71, 6.27, 4.08], [9.12, 9.37, 6.2]], "Ti": [[6.68, 9.81, 9.01], [6.92, 2.12, 8.32], [10.15, 4.76, 2.25], [0.13, 6.03, 5.79], [6.13, 4.97, 9.98], [2.11, 6.43, 2.71], [3.96, 3.43, 1.86], [9.46, 2.78, 4.37], [9.97, 7.88, 1.22], [7.83, 10.21, 2.67], [9.12, 3.69, 7.07], [3.49, 6.08, 9.94], [1.94, 3.04, 7.26], [3.76, 10.44, 8.17], [5.54, 7.75, 1.76], [4.99, 0.25, 0.78], [9.18, 1.94, 10.38], [6.65, 1.38, 5.39], [2.12, 1.41, 10.36], [1.49, 7.68, 8.46], [3.74, 1.17, 4.71], [2.18, 3.8, 4.4], [5.0, 3.98, 6.8], [2.59, 8.73, 0.74], [0.76, 4.43, 9.97], [7.19, 2.81, 2.11], [4.4, 6.32, 4.87]]}}, "density": {"method": "The volume that VASP's r²SCAN+rVV10 gave after the learned potential's quench.", "known_error": "It was 4% from the measured density (root mean square) in 45 oxide glasses and dense films.", "g_per_cm3": 4.57}, "thermal_conductivity": {"method": "Calculated by the harmonic theory of Allen and Feldman, in r²SCAN+rVV10 without spin, by our plane-wave PAW DFT code. That relaxed the cell's atoms again at its volume, to 0.003 eV/Å, and found its force constants by perturbation theory, at 500 eV and Γ. They were interpolated to 4×4×4 wavevectors, with the long-ranged forces of the Born charges. A mode's diffusivity sums its couplings to the others by the heat flux, and we gave that sum's delta function a Gaussian's standard deviation of 1.2 meV, which is four spacings of the lower half of the modes. The modes have Bose–Einstein statistics, and the structure is frozen at every temperature. Anharmonicity, the long free paths of sound waves, any electrons' heat and a film's interfaces are left out.", "known_error": "It usually reads low, and it failed its check on films. For about 55 bulk oxide glasses at room temperature, it gave a median 0.8 of the measured value, and 0.65 to 1.1 for eight in ten. About a quarter of those were measured as diffusivities, which we multiplied by our own heat capacities. For 19 oxide and nitride films the median was 0.8 too, but that range was 0.5 to 1.6, and it predicted the changes between one laboratory's films no better than assuming none. In–Zn and In–Ga–Zn oxides read 0.45 to 0.75, and no oxide of Hf or Zr could be checked. Other temperatures are nearly unchecked, and the cold values can be much lower still, as Si₃N₄'s was at 100 K.", "at_300_k_w_per_m_k": 1.13, "along_x_y_and_z_at_300_k_w_per_m_k": [1.17, 1.09, 1.13], "by_temperature_w_per_m_k": {"100 K": 0.49, "150 K": 0.734, "200 K": 0.912, "250 K": 1.04, "300 K": 1.13, "400 K": 1.24, "500 K": 1.3, "600 K": 1.34}}, "dielectric_response": {"method": "Perturbation theory in r²SCAN+rVV10 by our DFT code, on a shifted 2×2×2 mesh, with the ions' part from the harmonic modes at Γ. One soft mode can dominate that part in a cell.", "known_error": "These weren't themselves checked against measurements. In 356 oxide cells both constants were a median 2% above those of a method in VASP, whose static constant erred by about 25% against measured oxides. That one was 1.6 to 1.8 times too high for five of nine films with much La or Zr, and only 0.4 to 0.6 of the four highest measured constants, those of Nb₂O₅, SrTa₂O₆, LaLuO₃ and a bismuth borate.", "electronic_dielectric_constant": 5.76, "static_dielectric_constant": 35.1, "mean_born_charges_e": {"Nb": 6.46, "O": -2.71, "Pb": 3.65, "Ti": 5.39}}, "run_times": ["r²SCAN+rVV10 relaxation, perturbation theory with a field and Allen–Feldman sums in our DFT code (99 atoms): 613 s on 16 vCPUs (AMD EPYC)."]}